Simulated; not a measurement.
{"formula": "Y6Pd2Au", "space_group": "Immm", "property": "electric field gradients and quadrupole couplings", "method": {"name": "r²SCAN", "program": "our DFT code", "known_error": "These runs use's own PAW data, which differ from the ground state's."}, "notes": ["The gradients are for atoms at rest. Vzz is the tensor's principal value of largest size. A coupling is the size of eQVzz/h, for the isotope's tabulated quadrupole moment Q (Stone, IAEA, INDC(NDS)-0833, 2021). A site's number counts its element's sites in the structure's order.", "Spin–orbit coupling is left out, which can move the gradients at and beside Au. In our tests it moved some heavy elements' by next to nothing, and Bi's in Bi₂Se₃ by over half."], "caution": "Some of these results are doubtful; see the notes after them.", "structure": {"cell": {"a": 9.441, "b": 9.743, "c": 10.127}, "sites": [["Y", "8l", 0, 0.3123, 0.2421], ["Y", "8m", 0.2005, 0, 0.1678], ["Y", "8n", 0.2818, 0.3226, 0], ["Pd", "4g", 0, 0.1577, 0], ["Pd", "4i", 0, 0, 0.3667], ["Au", "2b", 0, 0.5, 0.5], ["Au", "2d", 0.5, 0, 0.5]], "relaxed_in": "r²SCAN", "starting_structure": "a calculated one from the Alexandria database"}, "values": {"sites": {"Y1": {"Vzz_1e21_V_per_m2": 5.76, "asymmetry": 0.64}, "Y2": {"Vzz_1e21_V_per_m2": 3.93, "asymmetry": 0.55}, "Y3": {"Vzz_1e21_V_per_m2": -5.87, "asymmetry": 0.1}, "Pd1": {"Vzz_1e21_V_per_m2": 11.8, "asymmetry": 0.8, "isotope": "105Pd", "quadrupole_coupling_size_MHz": 188, "highest_NQR_line_MHz": 51.3}, "Pd2": {"Vzz_1e21_V_per_m2": -10.9, "asymmetry": 0.79, "isotope": "105Pd", "quadrupole_coupling_size_MHz": 174, "highest_NQR_line_MHz": 47.6}, "Au1": {"Vzz_1e21_V_per_m2": 8.25, "asymmetry": 0.62, "Vzz_axis": "along b", "isotope": "197Au", "quadrupole_coupling_size_MHz": 109, "highest_NQR_line_MHz": 57.9}, "Au2": {"Vzz_1e21_V_per_m2": 14.6, "asymmetry": 0.57, "Vzz_axis": "along b (towards a neighbouring Pd)", "isotope": "197Au", "quadrupole_coupling_size_MHz": 194, "highest_NQR_line_MHz": 102}}}, "ground_state": {"method": "r²SCAN", "program": "our DFT code", "energy_above_hull_meV_per_atom": 44, "magnetic_order": "none"}, "notes_on_the_results": {"notes": ["By Löwdin's projections in our DFT code, Au1's d orbitals hold 9.54 electrons, and dxy + dx²−y² − (dxz + dyz)/2 − dz² is −0.02, with z along the axis of Vzz; Au2's d orbitals hold 9.58 electrons, and dxy + dx²−y² − (dxz + dyz)/2 − dz² is 0.00, with z along the axis of Vzz. These counts move charge from anions to cations, so they compare only between sites with like neighbours, and to about 0.03 electron. A positive imbalance makes Vzz more positive, but uneven p orbitals, which aren't counted, often outweigh it.", "The gradient at Pd1 and Pd2 is what is left of large parts that cancel. In our repeats of gradients over 0.3 × 10²¹ V/m² that passed our other checks, our DFT code's and VASP's sizes differed by over a quarter at 3 of 36 sites of Pd.", "The gradient at Au1 and Au2 is less sure than the known error says. Those of linear gold(I) were 11 to 38% too small, and those of square-planar gold(III) up to 1.9 mm/s off, most of all where the measured one is near zero.", "At Y1, Y2, Y3, Pd1 and Pd2, a coarser mesh of k-points may change the gradient by up to a quarter, or by 0.04 × 10²¹ V/m² where it is small.", "Where the asymmetry is near 1, Vzz's sign and axis say little."]}, "run_times": {"this_property": ["Our DFT code, r²SCAN single point with electric field gradients (18 atoms, 500 k-points): 6.0 min on 4 vCPUs (Intel Xeon).", "Our DFT code, r²SCAN single point with electric field gradients on a coarser k-mesh as a check (18 atoms, 192 k-points): 61 s on 4 vCPUs (Intel Xeon).", "Our DFT code, r²SCAN single point (18 atoms, 192 k-points): 15 s on 16 vCPUs (AMD EPYC).", "Together these used 32 vCPU-minutes."]}}